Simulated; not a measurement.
{"formula": "CsIn5Br6", "space_group": "C2/m", "property": "spin–orbit splittings at the band edges", "method": {"name": "r²SCAN with spin–orbit coupling", "program": "dft", "known_error": "In our tests on 11 semiconductors with no atom heavier than tellurium, r²SCAN's split-off energies were typically 5% under the measured ones (in Carrier and Wei, arXiv:cond-mat/0403409), while its gaps are usually too narrow, and its spin splittings have had only one test against measurement (Sakano et al., arXiv:1205.3005)."}, "notes": ["The bands, and so the gap, were made self-consistent with spin–orbit coupling, with no atom moved.", "The crystal has an inversion, which with time reversal keeps every level twofold, so no band's spins are split.", "Coordinates of k are in the reciprocal axes of the conventional cell.", "The remaining notes are on the crystal's structure and ground state.", "The gap of a halide in r²SCAN+rVV10 is typically 25 to 35% too narrow, by our tests."], "structure": {"cell": {"a": 8.312, "b": 12.836, "c": 8.366, "beta": 104.63}, "sites": [["Cs", "2a", 0, 0, 0], ["In", "2d", 0, 0.5, 0.5], ["In", "4g", 0, 0.321, 0], ["In", "4h", 0, 0.15, 0.5], ["Br", "4i", 0.3117, 0, 0.7962], ["Br", "8j", 0.2202, 0.3176, 0.7146]], "relaxed_in": "r²SCAN+rVV10", "starting_structure": "a calculated one from the Alexandria database"}, "values": {"r²SCAN_gap_without_the_coupling_eV": 1.75, "r²SCAN_gap_with_the_coupling_eV": 1.73, "valence_top_at": "Γ", "conduction_bottom_at": "zone-boundary point k = (0, 1, 0)", "valence_spin_splitting_meV": 0, "valence_spin_splitting_coefficient_α_eV_Å": 0, "conduction_spin_splitting_meV": 0, "conduction_spin_splitting_coefficient_α_eV_Å": 0}, "ground_state": {"method": "r²SCAN+rVV10", "program": "dft", "energy_above_hull_meV_per_atom": 75, "magnetic_order": "none"}, "notes_on_the_results": {"notes": ["Without the coupling, neither edge is a threefold level that lies clear of the other bands, so no split-off energy is given."]}, "run_times": {"this_property": ["r²SCAN single point, 2 runs (12 atoms): 11 s (3×3×3 k-mesh) and 26 s (100 k-points) on 4 vCPUs (Intel Xeon).", "r²SCAN single point with band energies (12 atoms, 3×3×3 k-mesh, bands at 45 k-points): 11 s on 16 vCPUs (Intel Xeon).", "r²SCAN single point with band energies (12 atoms, 3×3×3 k-mesh, bands at 10 k-points): 17 s on 4 vCPUs (Intel Xeon).", "r²SCAN+SOC single point with band energies (12 atoms, 3×3×3 k-mesh, with a search for the band edges over many further k-points): 7 s on 16 vCPUs (AMD EPYC).", "Together these used 8.4 vCPU-minutes."]}}